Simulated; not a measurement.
{"formula": "MgMnB4", "space_group": "Cmmm", "property": "magnetic ground state among collinear orders", "method": {"name": "r²SCAN", "program": "dft", "known_error": "On metals of V to Ni other than oxides and halides in our tests, it told rightly whether a magnet has a net moment or is an antiferromagnet in 82 of 96, made strong magnets' net moments 14% too large on average, and gave moments to 13 of 22 that have no magnetic order. Its competing phases and elements may have used one too. Put on one zero, their energies agreed within 0.13 meV per atom in nine of ten, but about one magnetic run in fifty ended in another state."}, "notes": ["The moments are spins alone, and a site's is that within a sphere whose radius is about 0.4 of its atom's shortest bond.", "r²SCAN can give a metal moments that are too large, or that the real one lacks, and can choose the wrong order."], "caution": "Some of these results are doubtful; see the notes after them.", "values": {"magnetic_order": "antiferromagnetic", "kind_of_order_is_decided_in_this_method": true, "net_moment_μB_per_formula_unit": 0.0, "site_moments_μB": {"Mn": [1.71, -1.71]}, "list_of_orders": [{"order": "the ground state's order (spins opposed in all of the Mn–Mn pairs at 2.53 Å, none at 3.19 Å, all at 4.64 Å and all at 4.68 Å)", "energy_meV_per_magnetic_atom": -43}, {"order": "spins opposed in none of the Mn–Mn pairs at 2.53 Å, none at 3.19 Å, none at 4.64 Å and all at 4.68 Å", "energy_meV_per_magnetic_atom": -30}, {"order": "spins opposed in all of the Mn–Mn pairs at 2.53 Å, all at 3.19 Å, all at 4.64 Å and none at 4.68 Å", "energy_meV_per_magnetic_atom": -29}, {"order": "spins opposed in none of the Mn–Mn pairs at 2.53 Å, none at 3.19 Å, all at 4.64 Å and half at 4.68 Å", "energy_meV_per_magnetic_atom": -27}, {"order": "parallel spins", "energy_meV_per_magnetic_atom": 0}]}, "structure": {"cell": {"a": 7.128, "b": 9.15, "c": 3.201}, "sites": [["Mg", "4i", 0, 0.1962, 0], ["Mn", "4g", 0.3265, 0, 0], ["B", "4h", 0.1234, 0, 0.5], ["B", "4j", 0, 0.406, 0.5], ["B", "8q", 0.2245, 0.3412, 0.5]], "relaxed_in": "r²SCAN", "starting_structure": "a calculated one, made by putting other elements into a structure from the Materials Project or the Crystallography Open Database and relaxing it with the learned potential PET-OMat"}, "ground_state": {"method": "r²SCAN", "program": "dft", "energy_above_hull_meV_per_atom": 7}, "notes_on_the_results": {"notes": ["By their coarse meshes of k-points, the list's energies can be several meV off.", "The crystal lies 7 meV per atom above another structure of this formula, one from OQMD in space group Pbam.", "Spins are opposed in all of the Mn–Mn pairs at 2.47 Å and in none at 3.20 Å. The spins form alternating (110) layers, 1.9 to 3.7 Å apart.", "This is the lowest state found from 18 collinear starts. The list's distances and energies, per Mn, are from rougher runs with fewer k-points, on the structure relaxed from parallel spins. With the two compared states relaxed and with the full k-points, this state lies 53 meV per Mn below parallel spins. The list leaves out further states, from −23 up."]}}